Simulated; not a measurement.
{"material": "amorphous SiO₂/largely crystalline HfO₂ with an oxide layer of Po, at 10.9×10¹⁴ cations/cm²", "family": "thinner and thicker dipole layers between amorphous silica and largely crystalline hafnia", "design": {"dopant": "Po", "codopant": null, "share": 50, "cations": 12}, "added_cations_1e14_per_cm2": {"Po": 10.88}, "method": "Learned potentials made this structure. NEP89 quenched the two films, and PET-MAD relaxed them, and then, with every mass set to 25 u, melted the middle of the stack at 5000 K, held it at 3200 K for 4.5 ps, cooled it to 1400 K in 9 ps and then to 100 K, and relaxed it. r²SCAN at 500 eV (PAW, Γ point, dipole correction) then relaxed it for up to 12 steps, towards 0.12 eV/Å. Atoms tagged 0 stayed where the potentials put them, and those tagged 2 moved as one body. The undoped stacks' and crystalline oxides' values were calculated beforehand in the DFT code, with the same PAW files. A threshold shift is the vacuum step of a blank, which is the same stack with a layer of HfO₂, less this stack's. The blank's layer has as many cations as this one. What HSE06 adds to the blank is taken from a blank with eight. No cell was tested for whether bonds still join the silica to the hafnia.", "check_against_measurements": "At this dose the method failed its check. With La, Al and Y, mean shifts from the blank were 0.37 V off, where predicting no shift gives 0.29, though the three came out in the measured order. From the stack with no layer, which wasn't the check's zero, they were 0.20 V off. The measured values were interpolated or scaled from other doses, and the other elements and quantities are unchecked at this one. No measured shift was compared for Po.", "limits": "There is no silicon channel, gate metal or fixed charge, and the layer was put at the interface by hand. The potentials have no explicit long-range electrostatics. PET-MAD's energies favour large dipoles more than r²SCAN's do, so it probably exaggerates differences between layers. The slab's free faces can set its gap. The melt's height is fixed by an assumed volume for each oxide, which the added thickness mostly repeats.", "note": "This is one small glass. Its step scatters from glass to glass by 0.6 to 1.2 V, depending on the layer, so only the mean of many is a prediction. A state's shares are as the DFT code divides it among the atoms, and another division would give other shares.", "zero_of_the_shifts": "The blank only adds HfO₂ to HfO₂, which should shift nothing, yet its vacuum step lies 0.41 ± 0.05 V from that of the stack with no layer, for an unknown cause. So the zero of these shifts is unsure by about that much, and those from the blank were mostly more negative than the measured ones.", "threshold_shift_of_all_cells_V": {"mean": -0.994, "standard_error": 0.062, "cells": 125, "mean_from_the_stack_with_no_layer": -0.578}, "r2SCAN": {"vacuum_step_hafnia_less_silica_eV": 0.032, "slab_gap_eV": 3.073, "highest_filled_state_shares": {"O": 0.95, "Si": 0.0, "Hf": 0.05, "Po": 0.0}, "lowest_empty_state_shares": {"O": 0.49, "Si": 0.05, "Hf": 0.0, "Po": 0.46}, "threshold_shift_V": -1.371, "largest_force_left_eV_per_angstrom": 0.279, "dopants": {"Po": {"effective_coordination_number": 4.02, "oxygen_bond_angstrom": 2.118, "share_of_its_oxygens_on_Si": 0.47, "share_of_its_oxygens_on_Hf": 0.28}}, "Si_O_Si_bridges": 39, "oxygens_on_one_Si": 18, "O_O_bonds": 0}, "structure_from_the_learned_potentials": {"cell_angstrom": [10.5, 10.5, 31.0], "elements": "O O O O O O O O O O Si O O Si O Si O Si Si Si O O Si O Si Si O O O O O O O O O Si Si Si Si O O O O Si Si Si Si O O O O O O Si O Si Si Si O Si Si O O O Si O O O O O O O Hf O O Hf O O O Hf Hf O Hf O Hf Hf Hf Hf O Hf O O Hf O O O Hf Hf Hf O O O O O O O O O O O O Hf Hf O Hf Hf O O O Hf O O Hf O O O O O Hf O O O O O O Hf O O Hf O O O O Hf O O O O Po O O Po O Po O O Po O Po O O Po O O Po Po O O O O Po O O Po O O O Po Po O", "tags": "000000101001100110010111001110000001011111110011010100101011101010111111111211222211112211212122112222211112221211221211111121212122122122112222111111111111111111111111111111111111", "positions_angstrom": [[5.554, 1.892, 6.178], [6.562, 4.452, 5.67], [10.26, 9.547, 7.616], [0.335, 1.472, 8.734], [4.855, 10.169, 7.543], [3.696, 0.195, 5.202], [10.322, 4.216, 9.969], [0.95, 10.071, 5.289], [0.73, 8.753, 11.905], [6.982, 8.707, 7.644], [5.445, 3.518, 6.473], [7.529, 8.456, 11.575], [3.121, 9.75, 11.66], [2.313, 3.588, 6.106], [0.058, 5.784, 7.881], [4.527, 6.391, 9.522], [2.41, 7.564, 15.694], [0.138, 5.9, 6.267], [1.889, 1.726, 8.338], [3.33, 6.783, 16.782], [4.656, 7.613, 8.448], [3.62, 5.157, 9.077], [0.755, 7.162, 11.89], [7.78, 3.668, 9.666], [2.177, 0.62, 5.662], [10.296, 10.442, 8.944], [4.586, 6.017, 13.342], [2.055, 6.622, 12.704], [9.238, 2.064, 11.055], [8.821, 9.131, 5.585], [3.919, 3.954, 6.015], [5.776, 3.847, 8.062], [0.394, 7.495, 5.917], [2.238, 0.575, 7.271], [6.264, 9.827, 5.402], [6.344, 9.564, 11.445], [7.304, 8.705, 6.03], [1.591, 9.93, 11.169], [10.303, 5.765, 9.479], [9.891, 6.691, 12.669], [9.112, 10.272, 10.01], [6.058, 5.717, 9.863], [8.818, 6.359, 9.977], [3.45, 5.975, 12.182], [7.601, 5.665, 6.113], [6.919, 4.729, 8.866], [8.732, 0.594, 11.39], [8.038, 8.504, 15.322], [7.612, 5.646, 7.735], [4.064, 6.909, 10.993], [9.173, 5.46, 5.666], [9.373, 0.276, 12.872], [2.057, 3.175, 7.654], [10.387, 9.056, 6.073], [1.198, 9.812, 9.621], [5.102, 0.3, 6.059], [5.074, 5.158, 14.648], [5.566, 8.991, 8.408], [3.086, 4.452, 11.694], [0.396, 0.867, 13.233], [9.03, 3.58, 10.713], [7.103, 7.134, 5.576], [6.652, 5.051, 14.872], [1.957, 2.213, 5.24], [4.818, 2.319, 13.655], [1.336, 4.87, 5.756], [5.697, 9.457, 9.957], [4.37, 3.67, 14.481], [5.465, 9.553, 12.824], [8.664, 4.34, 12.086], [2.833, 1.815, 9.679], [9.95, 1.533, 20.043], [4.837, 3.08, 20.39], [6.528, 6.927, 20.156], [8.311, 6.988, 22.102], [1.311, 7.248, 24.265], [3.024, 4.187, 20.26], [6.55, 1.688, 20.187], [8.31, 5.883, 25.741], [10.061, 4.583, 25.37], [4.813, 1.999, 24.268], [4.813, 5.88, 25.738], [10.085, 5.586, 21.656], [8.345, 1.74, 22.116], [1.386, 3.011, 20.444], [8.247, 8.191, 20.397], [6.559, 9.832, 25.368], [6.564, 4.587, 25.368], [8.275, 8.361, 18.228], [6.517, 0.316, 21.644], [6.559, 8.36, 23.976], [10.083, 4.112, 20.084], [1.31, 1.998, 24.27], [10.066, 6.911, 20.126], [1.31, 8.688, 25.791], [8.309, 0.63, 25.745], [4.805, 8.188, 20.478], [10.057, 0.272, 21.661], [10.059, 9.834, 25.368], [3.062, 3.109, 23.984], [10.061, 3.11, 23.982], [8.308, 8.689, 25.788], [4.814, 3.44, 25.795], [4.348, 5.775, 15.969], [10.392, 0.296, 17.154], [4.825, 6.991, 22.142], [1.275, 8.256, 18.226], [4.807, 0.63, 25.74], [10.061, 8.359, 23.978], [3.061, 8.361, 23.978], [8.401, 2.52, 18.255], [8.31, 7.248, 24.263], [3.032, 5.603, 21.693], [8.351, 4.462, 21.926], [4.81, 7.248, 24.264], [3.062, 4.583, 25.37], [9.958, 9.442, 20.029], [1.312, 5.879, 25.739], [8.283, 9.691, 21.866], [6.591, 5.571, 21.648], [4.236, 7.775, 17.701], [1.348, 9.693, 21.692], [1.315, 8.21, 20.252], [3.102, 1.724, 20.124], [8.312, 3.44, 25.795], [1.492, 3.184, 18.278], [10.058, 5.831, 23.783], [1.266, 1.705, 22.07], [8.311, 1.997, 24.27], [4.799, 1.723, 22.112], [1.31, 3.437, 25.798], [3.053, 0.582, 23.784], [6.497, 9.42, 20.086], [3.061, 5.832, 23.784], [10.056, 0.581, 23.785], [3.098, 0.341, 21.569], [4.81, 8.688, 25.791], [6.558, 0.582, 23.784], [8.279, 3.002, 20.468], [0.821, 4.199, 15.854], [1.308, 0.629, 25.742], [6.562, 5.832, 23.781], [6.564, 3.11, 23.981], [3.059, 9.835, 25.369], [4.261, 1.538, 16.951], [3.234, 9.502, 19.903], [1.079, 0.852, 11.754], [4.848, 4.485, 21.89], [9.768, 3.944, 14.515], [5.175, 9.663, 15.535], [7.272, 0.697, 16.682], [3.281, 3.324, 17.085], [6.643, 4.176, 20.124], [0.856, 8.889, 16.389], [8.736, 4.599, 16.59], [4.755, 3.678, 18.362], [4.287, 10.038, 17.503], [1.249, 10.349, 14.164], [0.331, 5.049, 17.675], [10.003, 6.814, 16.468], [6.147, 1.825, 14.438], [7.964, 7.057, 16.702], [4.778, 9.662, 21.919], [1.274, 6.99, 22.108], [6.987, 10.36, 14.8], [8.005, 6.448, 11.881], [3.599, 1.248, 13.821], [0.392, 2.41, 13.731], [1.276, 4.445, 21.946], [7.136, 0.493, 11.525], [4.12, 3.335, 10.321], [3.046, 7.0, 20.249], [8.666, 2.382, 15.208], [8.872, 0.366, 18.375], [2.403, 5.668, 17.583], [2.564, 10.114, 16.488], [5.07, 2.601, 12.084], [3.421, 9.748, 13.745], [7.253, 3.035, 16.576], [0.866, 6.615, 10.353]]}, "structure_after_r2SCAN": {"cell_angstrom": [10.5, 10.5, 31.0], "elements": "O O O O O O O O O O Si O O Si O Si O Si Si Si O O Si O Si Si O O O O O O O O O Si Si Si Si O O O O Si Si Si Si O O O O O O Si O Si Si Si O Si Si O O O Si O O O O O O O Hf O O Hf O O O Hf Hf O Hf O Hf Hf Hf Hf O Hf O O Hf O O O Hf Hf Hf O O O O O O O O O O O O Hf Hf O Hf Hf O O O Hf O O Hf O O O O O Hf O O O O O O Hf O O Hf O O O O Hf O O O O Po O O Po O Po O O Po O Po O O Po O O Po Po O O O O Po O O Po O O O Po Po O", "tags": "000000101001100110010111001110000001011111110011010100101011101010111111111211222211112211212122112222211112221211221211111121212122122122112222111111111111111111111111111111111111", "positions_angstrom": [[5.554, 1.892, 6.178], [6.562, 4.452, 5.67], [10.26, 9.547, 7.616], [0.335, 1.472, 8.734], [4.855, 10.169, 7.543], [3.696, 0.195, 5.202], [10.306, 4.193, 9.95], [0.95, 10.071, 5.289], [0.711, 8.731, 11.902], [6.982, 8.707, 7.644], [5.445, 3.518, 6.473], [7.518, 8.388, 11.605], [3.115, 9.7, 11.627], [2.313, 3.588, 6.106], [0.058, 5.784, 7.881], [4.482, 6.375, 9.48], [2.805, 7.471, 15.537], [0.138, 5.9, 6.267], [1.889, 1.726, 8.338], [3.674, 6.654, 16.636], [4.656, 7.613, 8.448], [3.596, 5.143, 8.99], [0.668, 7.138, 11.878], [7.758, 3.634, 9.641], [2.177, 0.62, 5.662], [10.296, 10.442, 8.944], [4.523, 6.04, 13.216], [1.952, 6.55, 12.689], [9.232, 2.043, 11.026], [8.821, 9.131, 5.585], [3.919, 3.954, 6.015], [5.776, 3.847, 8.062], [0.394, 7.495, 5.917], [2.238, 0.575, 7.271], [6.264, 9.827, 5.402], [6.377, 9.514, 11.422], [7.304, 8.705, 6.03], [1.59, 9.884, 11.144], [10.232, 5.748, 9.469], [9.802, 6.681, 12.658], [9.109, 10.251, 10.0], [5.999, 5.68, 9.86], [8.746, 6.266, 9.986], [3.344, 5.947, 12.116], [7.601, 5.665, 6.113], [6.919, 4.729, 8.866], [8.748, 0.574, 11.382], [7.938, 8.229, 15.048], [7.612, 5.646, 7.735], [3.923, 6.884, 10.913], [9.173, 5.46, 5.666], [9.42, 0.258, 12.843], [2.057, 3.175, 7.654], [10.387, 9.056, 6.073], [1.19, 9.778, 9.598], [5.102, 0.3, 6.059], [5.351, 5.276, 14.387], [5.566, 8.991, 8.408], [3.039, 4.412, 11.634], [0.434, 0.898, 13.17], [9.012, 3.557, 10.689], [7.103, 7.134, 5.576], [6.942, 5.472, 14.221], [1.957, 2.213, 5.24], [5.049, 2.333, 13.472], [1.336, 4.87, 5.756], [5.721, 9.445, 9.944], [4.827, 3.712, 14.364], [5.45, 9.514, 12.76], [8.611, 4.298, 12.061], [2.842, 1.808, 9.662], [10.102, 1.239, 19.752], [4.921, 2.787, 20.075], [6.617, 6.606, 19.805], [8.366, 6.67, 21.773], [1.379, 6.941, 23.936], [3.114, 3.901, 19.943], [6.616, 1.368, 19.848], [8.379, 5.575, 25.412], [10.129, 4.276, 25.041], [4.881, 1.692, 23.939], [4.881, 5.572, 25.408], [10.149, 5.272, 21.348], [8.427, 1.417, 21.777], [1.451, 2.718, 20.11], [8.295, 7.875, 20.094], [6.627, 9.524, 25.038], [6.632, 4.279, 25.039], [8.37, 8.124, 17.936], [6.564, -0.002, 21.314], [6.628, 8.052, 23.646], [10.168, 3.862, 19.72], [1.378, 1.69, 23.94], [10.11, 6.61, 19.812], [1.378, 8.381, 25.461], [8.377, 0.323, 25.415], [4.876, 7.841, 20.069], [10.151, -0.015, 21.367], [10.127, 9.526, 25.039], [3.13, 2.802, 23.654], [10.129, 2.802, 23.653], [8.376, 8.382, 25.458], [4.882, 3.132, 25.465], [4.867, 5.821, 15.844], [10.353, -0.194, 16.81], [4.906, 6.667, 21.768], [1.242, 7.673, 17.908], [4.876, 0.323, 25.411], [10.129, 8.052, 23.649], [3.129, 8.053, 23.649], [8.545, 2.213, 18.047], [8.378, 6.94, 23.934], [3.116, 5.292, 21.378], [8.436, 4.144, 21.617], [4.878, 6.94, 23.934], [3.13, 4.276, 25.041], [10.057, 9.157, 19.692], [1.38, 5.571, 25.409], [8.357, 9.39, 21.5], [6.666, 5.26, 21.334], [4.469, 7.6, 17.712], [1.432, 9.384, 21.379], [1.352, 7.885, 19.991], [3.19, 1.422, 19.748], [8.38, 3.133, 25.465], [1.591, 3.067, 17.961], [10.126, 5.523, 23.453], [1.367, 1.404, 21.738], [8.379, 1.689, 23.941], [4.858, 1.409, 21.766], [1.378, 3.13, 25.468], [3.121, 0.274, 23.454], [6.555, 9.119, 19.73], [3.129, 5.525, 23.454], [10.125, 0.274, 23.456], [3.166, 0.061, 21.25], [4.878, 8.38, 25.462], [6.626, 0.274, 23.454], [8.38, 2.696, 20.163], [0.88, 4.164, 15.645], [1.376, 0.322, 25.413], [6.631, 5.524, 23.451], [6.632, 2.803, 23.652], [3.127, 9.527, 25.039], [4.229, 1.332, 16.663], [3.267, 9.258, 19.498], [1.096, 0.828, 11.682], [4.932, 4.164, 21.578], [9.734, 3.888, 14.456], [5.181, 9.535, 15.423], [7.312, 0.453, 16.52], [3.362, 3.155, 16.798], [6.739, 3.867, 19.806], [1.015, 8.575, 16.139], [8.712, 4.417, 16.505], [4.869, 3.437, 18.048], [4.281, 9.939, 17.501], [1.333, 10.43, 14.112], [0.549, 5.035, 17.476], [9.978, 6.592, 16.101], [6.298, 1.658, 14.226], [7.971, 6.798, 16.436], [4.815, 9.342, 21.519], [1.32, 6.682, 21.765], [6.974, 10.131, 14.65], [7.923, 6.364, 11.94], [3.72, 1.379, 13.628], [0.402, 2.459, 13.572], [1.342, 4.132, 21.614], [7.157, 0.445, 11.532], [4.087, 3.365, 10.23], [3.081, 6.712, 19.942], [8.79, 2.222, 15.128], [8.963, -0.044, 18.166], [2.698, 5.454, 17.244], [2.529, 9.92, 16.57], [5.232, 2.702, 11.911], [3.459, 9.875, 13.683], [7.366, 2.688, 16.512], [0.786, 6.614, 10.34]]}, "run_times": ["melt and quench of 2 cells with the learned potential PET-MAD, 64 runs (180 atoms): 2,282 to 5,614 s each on 4 vCPUs (AMD EPYC, Intel Xeon).", "r²SCAN relaxation, 125 runs (180 atoms): 620 to 2,383 s each on 16 vCPUs (AMD EPYC, Intel Xeon).", "HSE06 single point, 4 runs (180 atoms): 995 to 1,113 s each on 16 vCPUs (AMD EPYC)."]}